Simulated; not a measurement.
{"title": "Selective deposition: RuO₄ [ruthenium tetroxide] on a layer of the inhibitor HCOOH [formic acid] on bare Ru(0001)", "layer": {"each_molecule_binds_by": "HCOOH → CHO₂* + ½ H₂", "molecules_in_the_full_cell": 12, "molecules_per_nm2": 7.6, "note": "The layer is taken as given here, whether or not it would form and last at a process's temperature."}, "notation": "A star marks what is bound to the surface, and an inhibitor's group is written as its formula in square brackets.", "series": [{"series": "Selective deposition: RuO₄ [ruthenium tetroxide] on a layer of HCOOH [formic acid] on each surface", "what_changes": "the surface"}, {"series": "Selective deposition: each precursor on a layer of HCOOH [formic acid] on bare Ru(0001)", "what_changes": "the precursor"}, {"series": "Selective deposition: RuO₄ [ruthenium tetroxide] on a layer of each inhibitor on bare Ru(0001)", "what_changes": "the inhibitor"}], "method": {"slab": "The slab was cut from the bulk crystal, with 4 atomic layers. The lowest 2 are held at the bulk's places. Its pattern was then repeated in a wider cell. Learned potentials proposed the layer's packing. For this record DFT relaxed all but the 50 held atoms of the slab's 148 (Ru₁₀₀C₁₂H₁₂O₂₄), in a periodic cell of 13.49 by 13.49 Å at 120° (1.57 nm²) that is 25 Å high. Those atoms and that height are the full layer's.", "dft": "Plane-wave PAW DFT, with a cutoff of 540 eV (around which the plane waves fade out), a 2×2 mesh of k-points shifted from Γ by 0.5 and 0.5 of a step, Gaussian smearing of 0.2 eV and a dipole correction. Each gas is one molecule in a box, at the same cutoff. Structures were converged on r²SCAN+rVV10's own forces, to 0.05 eV/Å, or at worst 0.1, unless a doubt says otherwise, by our optimiser, in which a learned potential only chooses the next point. Each energy is then a single point with a search for lower electronic states, magnetic ones included. The values in optB88-vdW and rev-vdW-DF2 are such single points on r²SCAN+rVV10's structures, and not those methods' own minima or saddles.", "search": "The structures were proposed by the potential PET-MAD (PET-MAD-S 1.6, learned from r²SCAN without spin), with D3(BJ) added. For binding, the whole precursor was dropped on the layer from up to 32 starts, and the lowest were briefly annealed with the layer. A reaction's own start counts as bound too, unless the potential's way in to it has a hump that would hinder it. A lower start behind such a hump is noted, or listed as a reaction if it binds by over 1.8 eV. Each search's energies count from the lowest, in DFT, of a few forms of the layer alone, among them any lower one that it had itself made. These reactions were searched, unless a note says otherwise: the sort that is fastest on the clean face and up to two others, at the roomiest places that the layer leaves, and the likeliest of a few sorts of attack on the inhibitor. For each, the precursor was lowered into the layer from up to 32 starts, held with its bonds half made, and annealed. The lowest structures were climbed to saddles, or scanned along those bonds. Where the top was low, the precursor was also drawn back out by stages, to look for a higher point on its way in. DFT then converged the best path's top and its products, but didn't follow the path between them. A saddle has a negative curvature in DFT along the reacting bonds, and may have soft unstable motions besides. Where none was reached, the top is a structure that springs held, without the springs' energy, which can lie above or below the true saddle. Where the way in has a top too, the values are for the one whose free energy at 500 K is estimated to be higher, and each rate takes whichever is higher by its own method and temperature. A second learned potential also annealed some of the best structures, and its structure is used where DFT found that clearly lower. A lower pose or path, or another reaction altogether, may exist.", "warnings": "The optimiser's points go through the program's interface for dynamics, which can warn of a trajectory's energy whenever the search jumps to an unrelated structure. A real change of electronic state at a given structure shows against its single point, and is then listed as a doubt.", "states": "All of these are r²SCAN+rVV10's, unless a key names another method. An atom's number is its place in the cell, and a bonded neighbour is any atom within about 1.3 times the sum of the covalent radii, which at a saddle can be a mere contact. Energies count from the surface before the step, with any arriving gas far away. Atoms' moments are Hirshfeld's. The dipole is the whole cell's, and is positive where its positive end is on top. The room above a site is the mean distance to the inhibitors' nearest heavy atom from points 1.5, 3 and 4.5 Å above it, each counted up to 6 Å. Positions are those of the precursor and the atoms that hold it, with the vacuum along +z.", "rates": "Rates are by transition-state theory, from each named method's energies on r²SCAN+rVV10's structures, with a value for each temperature. The spread is the range of the methods' logarithms. rev-vdW-DF2 and optB88-vdW are close kin, so their agreement shows little. Gases are ideal, with their translation, rigid rotation, symmetry number and spin. Vibrations from the clean face are r²SCAN+rVV10's harmonic ones for the same sort of state without the inhibitor, so they leave out any entropy that crowding takes. Estimated vibrations come from a rule of ours, which turns a gas's rigid motions into soft vibrations and is fitted to calculated ones, so their prefactors are only typical ones. On 919 calculated states, most of them outside that fit, it misses the free energy's thermal part by 12% on average (about 13-fold in a rate at 280 °C), and by far more with bulky ligands, so it's shifted to match a like calculated state where there is one. Every site is taken to cover 0.2 nm², to match the calculated one, to ignore its neighbours and to trap each molecule that strikes it while it's empty. Desorption follows from that by detailed balance. “At once” marks a constant over kT/h, about 10¹³ s⁻¹, where this theory fails and no spread is given. A reaction's rate is how fast an unreacted site is converted for good, if that were its only reaction. A product can fall back until its by-product leaves, or until a further step uses it up, which is assumed to take a second. Only the time that a site spends unreacted is counted, so a rate can exceed that step's. The rate includes the wait for a molecule, so it can't exceed the collisions, and methods that all reach that limit may still differ on the barrier. Tunnelling, other conformers and a weakly bound molecule's free gliding are left out, so the spread isn't the whole error. These are single steps on an ideal face, and not rates of growth."}, "known_errors": ["This method's transition states missed our check against measurements: r²SCAN+rVV10 put 18 of 19, mostly of small molecules on silicon and metals, lower against the gas than experiments do, and was off by 0.38 eV on average (76% of their mean size, or 3.7 decades in a rate at 250 °C), and rev-vdW-DF2 by 0.30 eV (59%). A second check judged r²SCAN+rVV10's mean errors by pass marks that we fixed beforehand. Its measurements are mostly of small molecules, and its desorptions mostly of weakly bound ones, near 200 K. The 55 free-energy barriers to desorption from metals were 22% off, mostly too high, which passes, but is no better than guessing one value for all (rev-vdW-DF2 was 30% off, mostly too low, and misses). Without Au and Ag r²SCAN+rVV10's error is 32%, which would miss. The 31 on bare oxides and graphite were 18% off, which passes (rev-vdW-DF2 was 29% off, and misses). The 20 prefactors of desorption were 1.5 decades off, mostly too high, which only just passes, but is no better than guessing one value for all. The 16 free-energy barriers to a first reaction on metals were 26% off, mostly too low, which misses (rev-vdW-DF2 was 26% off, mostly too low, and misses). The 14 free-energy barriers to a layer's decomposition on metals were 51% off, mostly too high, which misses, and is no better than guessing one value for all (rev-vdW-DF2 was 50% off, and misses). The worst was four times too high, in a perfect layer that left its fragments no free site, and 3 more layers gave no value. The 10 chances that a precursor reacts at a collision were 4.2 decades off, too high in 8, which misses, and is no better than guessing one value for all (rev-vdW-DF2 was 4.0 decades off, too high in 8, and misses). About half of those references are our estimates from the dose that saturates a face, whereas the calculation is for its best site. The 12 chances that H₂ or CH₄ reacts at a collision with a metal were 1.6 decades off, too high in 12, which passes (rev-vdW-DF2 was 1.0 decades off, too high in 10, and passes). The 43 full layers' densities were 27% off, which misses. On metals the outcome was right for 42 of 43 molecules that react on heating, and 18 of 27 that leave whole, which misses. Another 5 of its slowest cases hadn't ended. No rate was checked for a precursor of Mo, Ru or Hf, on a native oxide, or for any precursor on a layer.", "The layer is one packing in a small periodic cell, on an ideal slab, and a missing molecule repeats in every cell. A real layer has a range of gaps, and boundaries and dirt, and can spread aside to make room. A co-reactant can also change it, as by hydrolysing a silane's remaining ligands. So these numbers don't say whether a real film grows. No barrier in a layer has been checked against a measurement.", "Forty cases on layers were searched again, from another seed and with twice the effort. In r²SCAN+rVV10, 76 bound states moved by 0.06 eV on average (5% of the binding), and three were lower by 0.2 to 0.9 eV. 126 reactions' tops moved by 0.15 eV (13% of their mean distance from the gas's level): 12 were lower by 0.2 to 1.3 eV, and 14 higher by 0.2 to 1.0. So the fastest rate at 250 °C moved over a hundredfold on 17 of 75 faces. Both searches share their potentials and their rules for sites, and can miss the same path.", "Outside the rates, energies are electronic ones, extrapolated to no smearing, with no zero-point, thermal or entropy terms and no spin–orbit coupling. They hold for this slab and coverage, and the slab's size wasn't varied for this case.", "These are calculated steps on ideal slabs, and no forecast of whether or where a film grows, even where the methods agree. A rule that we built on such steps called 22 of 50 published cases of selective deposition rightly (44%), where always saying “no selectivity” gets 25."], "on_the_full_layer": {"the_layer_alone": {"room_above_the_roomiest_site_Å": 2.5, "work_function_eV": 3.6, "dipole_e_Å": 1.29}, "binding": {"value": {"quantity": "adsorption energy of the whole precursor, which is negative where it binds", "eV": {"r²SCAN+rVV10": -1.58, "optB88-vdW": -1.23, "rev-vdW-DF2": -1.09}, "agreement": "The slab's 3 methods with dispersion agree on the sign, and span 0.49 eV, or 31% of r²SCAN+rVV10's value."}, "held_by": "bonding of its O to the face's Ru", "shortest_distances_Å": {"its O to the face's Ru": 1.96}, "height_of_its_Ru_above_the_undisturbed_layer's_highest_heavy_atom_Å": 1.0, "bader_charge_of_the_bound_molecule_e": -0.73}, "reactions": [{"sort": "scission of its Ru–O bond", "equation": "RuO₄ → RuO₃* + O*"}, {"sort": "an attack at a C–H bond of the inhibitor's, whose carbon is bonded to O", "equation": "[CO₂]H* + RuO₄ → [CO₂]ORuO₂(OH)*", "outcome": "DFT converged a saddle, which in the learned potential leads from the whole precursor to the products. On the way in between the inhibitors, the potential found no hump that lay above both its own top of the reaction and a level 1.1 eV under the gas.", "values": [{"quantity": "energy of the saddle, from the layer and the gas apart", "eV": {"r²SCAN+rVV10": -0.51, "optB88-vdW": -0.09, "rev-vdW-DF2": -0.02}, "agreement": "The slab's 3 methods with dispersion agree on the sign, and span 0.49 eV, or 96% of r²SCAN+rVV10's value."}, {"quantity": "barrier, from the bound precursor to the saddle", "eV": {"r²SCAN+rVV10": 1.06, "optB88-vdW": 1.14, "rev-vdW-DF2": 1.07}, "agreement": "The slab's 3 methods with dispersion span 0.08 eV, or 8% of r²SCAN+rVV10's value."}, {"quantity": "reaction energy with all the products on the surface, from the layer and the gas apart", "eV": {"r²SCAN+rVV10": -2.25, "optB88-vdW": -1.89, "rev-vdW-DF2": -1.78}, "agreement": "The slab's 3 methods with dispersion agree on the sign, and span 0.47 eV, or 21% of r²SCAN+rVV10's value."}], "states": [{"state": "the reaction's top", "energy_eV": -0.51, "lengths_Å": {"H108–O150": 1.27, "C106–O151": 1.58, "C106–H108": 1.28}, "height_of_its_Ru_above_the_undisturbed_layer's_highest_heavy_atom_Å": 1.1, "bonded_neighbours_Å": {"C106": "H108 1.28, O107 1.29, O105 1.31, O151 1.58", "H108": "C106 1.28", "O150": "Ru149 1.79", "O151": "C106 1.58, Ru149 1.98, Ru93 2.16"}, "bader_charges_e": {"C106": 1.65, "H108": 0.32, "O150": -0.74, "O151": -0.92}, "moments_muB": {"cell": 1.13, "C106": -0.03, "H108": -0.01, "O150": 0.08, "O151": -0.01}, "work_function_eV": 4.69, "dipole_e_Å": 0.34}, {"state": "the products on the surface", "energy_eV": -2.25, "lengths_Å": {"H108–O150": 0.97, "C106–O151": 1.31, "C106–H108": 2.32}, "height_of_its_Ru_above_the_undisturbed_layer's_highest_heavy_atom_Å": 2.7, "bonded_neighbours_Å": {"C106": "O107 1.27, O105 1.27, O151 1.31", "H108": "O150 0.97", "O150": "H108 0.97, Ru149 1.88", "O151": "C106 1.31, Ru149 1.96"}, "bader_charges_e": {"C106": 2.34, "H108": 0.57, "O150": -0.99, "O151": -1.12}, "moments_muB": {"cell": 0.51, "C106": 0.0, "H108": 0.0, "O150": 0.0, "O151": 0.0}, "work_function_eV": 4.87, "dipole_e_Å": 0.18}], "positions_Å": {"the reaction's top": "Ru93 2.67 7.82 12.34; O105 4.08 9.98 14.24; C106 4.14 8.76 14.69; O107 5.08 7.95 14.31; H108 3.92 8.87 15.95; O133 -0.06 7.58 14.43; Ru149 1.52 8.43 15.99; O150 2.99 9.08 16.79; O151 2.74 8.07 14.48; O152 1.45 6.91 16.79; O153 0.21 9.35 16.58"}}], "rates": {"celsius": [150, 250, 350], "gas_pressure_Pa": 10, "log10_collisions_with_a_site_per_second": [4.3, 4.3, 4.2], "the_whole_molecule": {"vibrations": "estimated", "entropy_of_adsorption_J_per_mol_K_at_250_C_and_1_bar": -185, "desorption": {"log10_prefactor_per_second_at_250_C": 17.7, "arrhenius_activation_energy_eV_at_250_C": {"r²SCAN+rVV10": 1.56, "rev-vdW-DF2": 1.07, "optB88-vdW": 1.22}, "log10_rate_constant_per_second": {"r²SCAN+rVV10": [-0.9, 2.7, 5.1], "rev-vdW-DF2": [5.0, 7.4, 9.1], "optB88-vdW": [3.2, 6.0, 7.9], "spread": [5.9, 4.7, 4.0]}}, "log10_share_of_sites_taken_if_it_did_not_react": {"r²SCAN+rVV10": [0.0, 0.0, -0.9], "rev-vdW-DF2": [-0.7, -3.2, -4.8], "optB88-vdW": [0.0, -1.8, -3.7], "spread": [0.7, 3.2, 3.9]}}, "reactions": [{"equation": "RuO₄ → RuO₃* + O*"}, {"equation": "[CO₂]H* + RuO₄ → [CO₂]ORuO₂(OH)*, where the inhibitor's group is in square brackets", "vibrations": "estimated", "over_its_transition_state_from_the_bound_molecule": {"log10_prefactor_per_second_at_250_C": 13.2, "arrhenius_activation_energy_eV_at_250_C": {"r²SCAN+rVV10": 1.06, "rev-vdW-DF2": 1.06, "optB88-vdW": 1.13}, "log10_rate_constant_per_second": {"r²SCAN+rVV10": [0.6, 3.0, 4.6], "rev-vdW-DF2": [0.6, 3.0, 4.6], "optB88-vdW": [-0.3, 2.3, 4.0], "spread": [0.9, 0.7, 0.6]}}, "log10_reverse_rate_constant_per_second": {"r²SCAN+rVV10": [-7.5, -3.7, -1.1], "rev-vdW-DF2": [-7.9, -4.0, -1.3], "optB88-vdW": [-8.3, -4.3, -1.5], "spread": [0.8, 0.6, 0.4]}, "log10_chance_that_a_colliding_molecule_reacts_before_it_leaves": {"r²SCAN+rVV10": [0.0, -0.2, -0.6], "rev-vdW-DF2": [-4.4, -4.4, -4.5], "optB88-vdW": [-3.5, -3.7, -3.8], "spread": [4.4, 4.2, 3.9]}, "log10_rate_per_site_per_second_if_it_were_the_only_reaction": {"r²SCAN+rVV10": [0.6, 3.0, 3.6], "rev-vdW-DF2": [-0.2, -0.2, -0.2], "optB88-vdW": [-0.3, 0.5, 0.4], "spread": [0.9, 3.2, 3.8]}}]}}, "on_the_layer_with_one_molecule_missing": {"the_layer_alone": {"room_above_the_roomiest_site_Å": 3.0, "work_function_eV": 3.62, "dipole_e_Å": 1.26}, "binding": {"doubts": ["Some of these results are doubtful; see the notes after them."], "value": {"quantity": "adsorption energy of the whole precursor, which is negative where it binds", "eV": {"r²SCAN+rVV10": -2.61, "optB88-vdW": -2.23, "rev-vdW-DF2": -2.12}, "agreement": "The slab's 3 methods with dispersion agree on the sign, and span 0.49 eV, or 19% of r²SCAN+rVV10's value."}, "held_by": "bonding of its O to the face's Ru", "shortest_distances_Å": {"its O to the face's Ru": 1.93}, "height_of_its_Ru_above_the_undisturbed_layer's_highest_heavy_atom_Å": 0.7, "bader_charge_of_the_bound_molecule_e": -1.04, "notes_on_the_results": {"doubts": ["The search moved inhibitors by up to 1.9 Å across the face, and the energies include that. No barrier to those moves was calculated, so the layer may block more than this shows."]}}, "reactions": [{"sort": "scission of its Ru–O bond", "equation": "RuO₄ → RuO₃* + O*", "outcome": "DFT converged a saddle, which in the learned potential leads from the whole precursor to the products.", "doubts": ["Some of these results are doubtful; see the notes after them."], "values": [{"quantity": "energy of the saddle, from the layer and the gas apart", "eV": {"r²SCAN+rVV10": -1.74, "optB88-vdW": -1.17, "rev-vdW-DF2": -1.11}, "agreement": "The slab's 3 methods with dispersion agree on the sign, and span 0.63 eV, or 36% of r²SCAN+rVV10's value."}, {"quantity": "barrier, from the bound precursor to the saddle", "eV": {"r²SCAN+rVV10": 0.87, "optB88-vdW": 1.06, "rev-vdW-DF2": 1.01}, "agreement": "The slab's 3 methods with dispersion span 0.19 eV, or 22% of r²SCAN+rVV10's value."}, {"quantity": "that top less the same reaction's on the clean face, each from its own reactants apart, in its own cell and at its own best site, which needn't be the same one", "eV": {"r²SCAN+rVV10": 3.52, "optB88-vdW": 3.39, "rev-vdW-DF2": 3.43}, "agreement": "The slab's 3 methods with dispersion agree on the sign, and span 0.13 eV, or 4% of r²SCAN+rVV10's value."}, {"quantity": "reaction energy with all the products on the surface, from the layer and the gas apart", "eV": {"r²SCAN+rVV10": -2.34, "optB88-vdW": -1.77, "rev-vdW-DF2": -1.65}, "agreement": "The slab's 3 methods with dispersion agree on the sign, and span 0.69 eV, or 29% of r²SCAN+rVV10's value."}], "states": [{"state": "the reaction's top", "energy_eV": -1.74, "lengths_Å": {"Ru145–O146": 2.14, "Ru145–Ru79": 2.7, "O146–Ru79": 1.95}, "height_of_its_Ru_above_the_undisturbed_layer's_highest_heavy_atom_Å": 0.1, "bonded_neighbours_Å": {"Ru79": "O146 1.95, 10 Ru at 2.58 to 2.80", "Ru145": "O147 1.69, O148 1.71, O149 1.87, O146 2.14, Ru79 2.70", "O146": "Ru79 1.95, Ru84 2.09, Ru145 2.14, Ru80 2.31"}, "bader_charges_e": {"Ru79": 0.23, "Ru145": 1.86, "O146": -0.92}, "moments_muB": {"cell": 0.59, "Ru79": -0.07, "Ru145": 0.63, "O146": 0.0}, "work_function_eV": 4.22, "dipole_e_Å": 0.75}, {"state": "the products on the surface", "energy_eV": -2.34, "lengths_Å": {"Ru145–O146": 3.13, "Ru145–Ru79": 3.46, "O146–Ru79": 1.97}, "height_of_its_Ru_above_the_undisturbed_layer's_highest_heavy_atom_Å": 0.8, "bonded_neighbours_Å": {"Ru79": "O146 1.97, O149 2.01, 9 Ru at 2.54 to 2.87", "Ru145": "O147 1.67, O148 1.70, O149 1.88", "O146": "Ru84 1.90, Ru79 1.97, Ru80 2.03"}, "bader_charges_e": {"Ru79": 0.52, "Ru145": 1.69, "O146": -0.87}, "moments_muB": {"cell": 0.97, "Ru79": 0.03, "Ru145": 0.54, "O146": 0.0}, "work_function_eV": 4.3, "dipole_e_Å": 0.69}], "positions_Å": {"the reaction's top": "Ru79 4.13 0.77 12.35; Ru80 1.33 0.77 12.42; Ru84 2.74 3.12 12.31; Ru99 5.35 -1.51 12.41; Ru145 4.24 0.43 15.03; O146 3.03 1.61 13.73; O147 5.34 1.20 16.07; O148 2.92 -0.06 16.01; O149 5.09 -1.08 14.32"}, "notes_on_the_results": {"doubts": ["The search moved inhibitors by up to 2.3 Å across the face, and the energies include that. No barrier to those moves was calculated, so the layer may block more than this shows.", "The single point of the reaction's top lies 0.10 eV below the run that made its structure, so the two are probably in different electronic states."]}}], "not_searched": ["No further reaction was searched, since in the learned potential the precursor reacts freely with the face itself."], "rates": {"celsius": [150, 250, 350], "gas_pressure_Pa": 10, "log10_collisions_with_a_site_per_second": [4.3, 4.3, 4.2], "the_whole_molecule": {"vibrations": "estimated", "entropy_of_adsorption_J_per_mol_K_at_250_C_and_1_bar": -185, "desorption": {"log10_prefactor_per_second_at_250_C": 17.7, "arrhenius_activation_energy_eV_at_250_C": {"r²SCAN+rVV10": 2.59, "rev-vdW-DF2": 2.11, "optB88-vdW": 2.22}, "log10_rate_constant_per_second": {"r²SCAN+rVV10": [-13.2, -7.2, -3.2], "rev-vdW-DF2": [-7.4, -2.6, 0.7], "optB88-vdW": [-8.7, -3.6, -0.2], "spread": [5.8, 4.6, 3.9]}}, "log10_share_of_sites_taken_if_it_did_not_react": {"r²SCAN+rVV10": [0.0, 0.0, 0.0], "rev-vdW-DF2": [0.0, 0.0, 0.0], "optB88-vdW": [0.0, 0.0, 0.0], "spread": [0.0, 0.0, 0.0]}}, "reactions": [{"equation": "RuO₄ → RuO₃* + O*", "note": "By r²SCAN+rVV10 at 150 °C its product mostly falls back, so its rate rests on the assumed further step, and would be higher if that is quicker, as when its parts move apart on the metal or one of them desorbs.", "vibrations": "from the clean face and estimated", "over_its_transition_state_from_the_bound_molecule": {"log10_prefactor_per_second_at_250_C": 13.2, "arrhenius_activation_energy_eV_at_250_C": {"r²SCAN+rVV10": 0.91, "rev-vdW-DF2": 1.06, "optB88-vdW": 1.11}, "log10_rate_constant_per_second": {"r²SCAN+rVV10": [2.3, 4.4, 5.8], "rev-vdW-DF2": [0.6, 3.0, 4.6], "optB88-vdW": [0.0, 2.5, 4.2], "spread": [2.3, 1.9, 1.6]}}, "log10_reverse_rate_constant_per_second": {"r²SCAN+rVV10": [5.4, 6.8, 7.7], "rev-vdW-DF2": [6.0, 7.3, 8.2], "optB88-vdW": [5.3, 6.7, 7.7], "spread": [0.7, 0.6, 0.5]}, "log10_rate_of_first_reaching_its_product_per_site_per_second": {"r²SCAN+rVV10": [2.3, 4.0, 4.2], "rev-vdW-DF2": [0.6, 3.0, 4.1], "optB88-vdW": [0.0, 2.5, 3.9], "spread": [2.3, 1.5, 0.3]}, "log10_rate_per_site_per_second": {"r²SCAN+rVV10": [-3.1, -2.4, -1.9], "rev-vdW-DF2": [-5.4, -4.3, -3.5], "optB88-vdW": [-5.3, -4.2, -3.5], "spread": [2.3, 1.9, 1.6]}}]}}, "run_times": ["annealing of the layer with the learned potential PET-MAD and D3(BJ), 2 runs (144 to 148 atoms): 252 to 253 s each on 16 vCPUs (AMD EPYC).", "search for the precursor's poses on the layer with the learned potential PET-MAD and D3(BJ), 2 runs (149 to 153 atoms): 459 to 793 s each on 16 vCPUs (Intel Xeon).", "search for the precursor's reaction in the layer with the learned potential PET-MAD and D3(BJ), 3 runs (149 to 153 atoms): 1,522 to 2,046 s each on 16 vCPUs (AMD EPYC, Intel Xeon).", "r²SCAN+rVV10 relaxation of a molecule in the DFT code, with the learned potential PET-MAD choosing the steps (5 atoms): 27 s on 8 vCPUs (AMD EPYC).", "r²SCAN+rVV10 single point of a molecule in the DFT code, with a search for lower electronic states (5 atoms): 35 s on 8 vCPUs (AMD EPYC).", "r²SCAN+rVV10 relaxation, with the learned potential PET-MAD choosing the steps, 12 runs (144 to 153 atoms): 99 to 995 s each on 16 vCPUs (AMD EPYC, Intel Xeon).", "anneals by molecular dynamics, and relaxations with a learned potential, and not DFT, 7 runs (149 to 153 atoms): 70 to 224 s each on one shared H100.", "r²SCAN+rVV10 single point, with a search for lower electronic states, 11 runs (144 to 153 atoms): 1,897 to 8,513 s each on 16 vCPUs (AMD EPYC, Intel Xeon).", "r²SCAN+rVV10 relaxation, with the learned potential PET-MAD choosing the steps, 4 runs (149 to 153 atoms): 847 to 2,923 s each on 32 vCPUs (AMD EPYC, Intel Xeon).", "r²SCAN+rVV10 single point, with a search for lower electronic states, 8 runs (149 to 153 atoms): 673 to 2,913 s each on 32 vCPUs (AMD EPYC, Intel Xeon).", "r²SCAN+rVV10 search for a saddle in the DFT code, with the learned potential PET-MAD choosing the steps, 3 runs (149 to 153 atoms): 923 to 2,810 s each on 16 vCPUs (AMD EPYC, Intel Xeon).", "r²SCAN+rVV10 search for a saddle in the DFT code, with the learned potential PET-MAD choosing the steps, 3 runs (149 to 153 atoms): 1,263 to 4,970 s each on 32 vCPUs (AMD EPYC, Intel Xeon).", "r²SCAN+rVV10 held relaxation, with the learned potential PET-MAD choosing the steps (153 atoms): 1,460 s on 16 vCPUs (Intel Xeon).", "r²SCAN+rVV10 held relaxation, with the learned potential PET-MAD choosing the steps, 2 runs (153 atoms): 1,273 to 1,887 s each on 32 vCPUs (AMD EPYC, Intel Xeon).", "rev-vdW-DF2 single point, with a search for lower electronic states, 3 runs (144 to 149 atoms): 921 to 2,469 s each on 16 vCPUs (AMD EPYC, Intel Xeon).", "optB88-vdW single point, with a search for lower electronic states, 3 runs (144 to 149 atoms): 794 to 4,591 s each on 16 vCPUs (AMD EPYC, Intel Xeon).", "rev-vdW-DF2 single point of a molecule in the DFT code, with a search for lower electronic states (5 atoms): 14 s on 8 vCPUs (AMD EPYC).", "optB88-vdW single point of a molecule in the DFT code, with a search for lower electronic states (5 atoms): 13 s on 8 vCPUs (AMD EPYC).", "rev-vdW-DF2 single point, with a search for lower electronic states, 8 runs (149 to 153 atoms): 380 to 1,995 s each on 32 vCPUs (AMD EPYC, Intel Xeon).", "optB88-vdW single point, with a search for lower electronic states, 8 runs (149 to 153 atoms): 417 to 1,404 s each on 32 vCPUs (AMD EPYC, Intel Xeon)."]}